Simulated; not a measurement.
{"formula": "Na2Pa2PuSe6", "space_group": "C2/m", "property": "relaxed structure and formation energy", "method": {"name": "r²SCAN+rVV10", "program": "dft", "known_error": "On compounds of Pa to Cm in our tests, with or without rVV10, it missed over 50 measured formation enthalpies by 0.07 to 0.08 eV per atom and 147 volumes by 2.2% on average."}, "notes": ["A learned potential took the relaxation's first steps, and DFT finished it. No distortion of lower symmetry was looked for, except any that an order of spins or orbitals brings, so the crystal may be unstable against one.", "The values with spin–orbit coupling rest on a further run, with no atom moved and the spins started along c. All the others leave it out. With Pa to Cm we haven't tested the coupling's effect on the formation energy against measurement, and it can differ much between functionals and between programs.", "The hull is built from a list of measured and predicted phases of these elements, in the same method. Most of those were relaxed by a learned potential and then loosely by DFT, which in a few left the potential's cell as it was.", "In our tests the cohesive energies of Th to Cm missed by up to 1 eV per atom.", "The density takes Pu's mass number as 244.", "The states at the Fermi level are averaged over about 0.1 eV.", "A label such as Se1 counts that element's sites, in the structure's order.", "The formation energy is relative to bcc Na, tetragonal Pa, distorted δ-Pu (not its usual form, antiferromagnetic in r²SCAN+rVV10, unlike the real metal) and trigonal Se.", "Our list of phases has no other structure of this formula, so none was compared.", "Few compounds of Pa have been made, so a missing competing phase is likelier than usual.", "A partly filled 5f shell has several states in r²SCAN, and a calculation can end in one that is up to 0.1 eV per atom above the lowest, with another gap and another ranking of the magnetic orders.", "The moments on protactinium and plutonium are the spins alone, without the orbital moment, which opposes the spin and is usually as large or larger. The real moments on protactinium and plutonium, and their order, may be quite different, or they may vanish. With five 5f electrons plutonium's real moment is about 1 μB at most, and with six it is zero, so a larger spin here doesn't mean a larger real moment.", "Protactinium and plutonium have no stable isotopes, so this crystal is radioactive.", "r²SCAN puts the filled 5f levels of protactinium and plutonium too high and the empty ones too low, which can close a gap, and then makes its magnetic order unreliable.", "r²SCAN+rVV10 can give a metal moments that are too large, or that the real one lacks, and can choose the wrong order."], "caution": "Some of these results are doubtful; see the notes after them.", "values": {"formation_energy_eV_per_atom": -1.618, "energy_above_hull_meV_per_atom": 58, "cohesive_energy_eV_per_atom": 4.88, "band_gap_eV": 0.0, "states_at_fermi_level_per_eV_per_atom": 0.37, "unenhanced_sommerfeld_coefficient_mJ_per_K2_per_mol_of_atoms": 0.88, "density_g_per_cm3": 6.48, "volume_Å3_per_atom": 28.54, "magnetic_order": "ferromagnetic", "kind_of_order_is_decided_in_this_method": false, "net_moment_μB_per_formula_unit": 8.0, "formation_energy_with_spin_orbit_eV_per_atom": -1.602, "band_gap_with_spin_orbit_eV": 0.0, "states_at_fermi_level_with_spin_orbit_per_eV_per_atom": 0.53, "dimensions_of_bonding": 3, "is_polar": false, "nearest_neighbours_Å": {"Pa–Se": 2.88, "Pu–Se": 2.96, "Na–Se": 3.0}, "neighbours": {"Na": "6 Se (2 at 3.00 and 4 at 3.03 Å) [NaSe₆ octahedron, angles 87 to 93°]", "Pa": "6 Se (2 at 2.88 and 4 at 2.89 Å) [PaSe₆ octahedron, angles 86 to 93°]", "Pu": "6 Se (2 at 2.96 and 4 at 2.97 Å) [PuSe₆ octahedron, angles 85 to 95°]", "Se1": "2 Pa at 2.89 Å, 1 Pu at 2.96 Å and 2 Na at 3.03 Å", "Se2": "2 Pa at 2.88 and 2.89 Å, 1 Pu at 2.97 Å and 2 Na at 3.00 and 3.03 Å"}, "lowest_mixture_of_other_formulas": [{"formula": "Na2PaSe3", "space_group": "C2/m", "share_of_atoms": 0.545, "formation_energy_eV_per_atom": -1.581, "structure_is_from": "OQMD"}, {"formula": "Pu3Se4", "space_group": "I-43d", "share_of_atoms": 0.212, "formation_energy_eV_per_atom": -1.984, "structure_is_from": "the Materials Project"}, {"formula": "Pa7Se12", "space_group": "P-6", "share_of_atoms": 0.192, "formation_energy_eV_per_atom": -1.629, "structure_is_by_analogy": true}, {"formula": "Pa2Se3", "space_group": "Pnma", "share_of_atoms": 0.051, "formation_energy_eV_per_atom": -1.588, "structure_is_by_analogy": true}], "energy_above_that_mixture_meV_per_atom": 58}, "structure": {"cell": {"a": 7.275, "b": 12.666, "c": 7.223, "beta": 109.38}, "sites": [["Na", "4g", 0, 0.1652, 0], ["Pa", "4h", 0, 0.3356, 0.5], ["Pu", "2c", 0, 0, 0.5], ["Se", "4i", 0.261, 0, 0.2618], ["Se", "8j", 0.2458, 0.1722, 0.7335]], "relaxed_in": "r²SCAN+rVV10", "before_relaxation": {"source": "a calculated one from the Alexandria database", "space_group": "C2/m", "cell": {"a": 7.198, "b": 12.512, "c": 7.454, "beta": 108.55}, "sites": [["Na", "4g", 0, 0.1649, 0], ["Pa", "4h", 0, 0.3352, 0.5], ["Pu", "2c", 0, 0, 0.5], ["Se", "4i", 0.2636, 0, 0.2685], ["Se", "8j", 0.2449, 0.1718, 0.7279]]}}, "notes_on_the_results": {"notes": ["Through its 6 Se, Na shares edges with 3 Na, 4 Pa and 2 Pu, and corners with 4 Pa and 2 Pu. Through its 6 Se, Pa shares edges with 4 Na, 3 Pa and 3 Pu, and corners with 4 Na. Through its 6 Se, Pu shares edges with 4 Na and 6 Pa, and corners with 4 Na.", "The magnetic order is undecided, since the lowest states are too close to rank with confidence.", "The magnetic order is in doubt, since the runs that ranked the orders may have filled the orbitals differently.", "Spin–orbit coupling's change in the states at the Fermi level is so large that it may come from a sharp peak in the density of states, and is then unreliable."]}, "run_times": {"relaxation_and_ground_state": ["The learned potential PET-OMat, first guess at the structure, which DFT may not use (11 atoms): 9 s on 4 vCPUs (Intel Xeon).", "r²SCAN+rVV10 single point (11 atoms, 40 k-points, spin-polarised): 3.7 min on 4 vCPUs (Intel Xeon).", "r²SCAN+rVV10 single point, 17 runs (spin-polarised): from 93 s (11 atoms, 160 k-points, light settings) to 18 min (22 atoms, 80 k-points, light settings) on 16 vCPUs, summing to 96 min.", "r²SCAN+rVV10 single point, 2 runs (22 atoms, 144 k-points, spin-polarised): 20 to 23 min each on 32 vCPUs (Intel Xeon).", "r²SCAN+rVV10 relaxation, 2 runs (11 atoms, spin-polarised): 5.1 min (288 k-points, 2 steps) and 8.3 min (135 k-points, 7 steps) on 16 vCPUs (Intel Xeon).", "r²SCAN+rVV10 relaxation (22 atoms, 75 k-points, spin-polarised, 3 steps): 20 min on 32 vCPUs (Intel Xeon).", "r²SCAN+rVV10 single point, with its SCF unconverged (22 atoms, 80 k-points, spin-polarised, light settings): 4.5 min on 16 vCPUs (Intel Xeon).", "r²SCAN+rVV10 relaxation, with its SCF unconverged (22 atoms, 75 k-points, spin-polarised): 4.5 min on 16 vCPUs (Intel Xeon).", "r²SCAN+rVV10 single point with band energies, 4 runs (11 atoms, 288 k-points, spin-polarised): from 3.5 min (bands at 27 k-points) to 7.0 min (bands at 241 k-points) on 16 vCPUs (Intel Xeon), summing to 21 min.", "r²SCAN+rVV10 single point with density of states (11 atoms, 4×4×4 k-mesh, 8×8×8 k-mesh for the density of states, spin-polarised): 6.3 min on 16 vCPUs (Intel Xeon).", "r²SCAN+rVV10+SOC single point with density of states (11 atoms, 4×4×4 k-mesh, 8×8×8 k-mesh for the density of states): 14 min on 16 vCPUs (Intel Xeon).", "Together these used 76 vCPU-hours."]}}